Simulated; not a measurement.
{"formula": "MgCrIn5", "space_group": "P4/mmm", "property": "magnetic ground state among collinear orders", "method": {"name": "r²SCAN", "program": "dft", "known_error": "On metals of V to Ni other than oxides and halides in our tests, it told rightly whether a magnet has a net moment or is an antiferromagnet in 82 of 96, made strong magnets' net moments 14% too large on average, and gave moments to 13 of 22 that have no magnetic order. Its competing phases and elements may have used any of our builds. Put on one zero, their energies agreed within 0.13 meV per atom in nine of ten, but about one magnetic run in fifty ended in another state."}, "notes": ["The moments are spins alone, and a site's is that within a sphere whose radius is about 0.4 of its atom's shortest bond.", "Moments that are too large can reverse the polarisation's sign, as they do in iron.", "r²SCAN puts the magnetic metals Cr, Fe and Co too low in energy beside many of their compounds, so one that has been made can seem unstable, most of all where that element is among its competing phases.", "In our tests r²SCAN made most magnetic metals' net moments too large, a few by over half. A weak moment can be several times too large, and even a large one may not be real."], "caution": "Some of these results are doubtful; see the notes after them.", "structure": {"cell": {"a": 4.822, "c": 7.162}, "sites": [["Mg", "1a", 0, 0, 0], ["Cr", "1b", 0, 0, 0.5], ["In", "1c", 0.5, 0.5, 0], ["In", "4i", 0, 0.5, 0.2831]], "relaxed_in": "r²SCAN", "starting_structure": "a guess, made by putting other elements into a known structure and scaling its cell"}, "values": {"magnetic_order": "ferromagnetic", "kind_of_order_is_decided_in_this_method": true, "net_moment_μB_per_formula_unit": 3.8, "magnetisation_T": 0.27, "site_moments_μB": {"Mg": -0.05, "Cr": 3.7}, "spin_polarisation_at_fermi_level_percent": -1, "list_of_orders": [{"order": "parallel spins", "energy_meV_per_magnetic_atom": 0}, {"order": "spins opposed in none of the Cr–Cr pairs at 4.82 Å and all at 7.16 Å", "energy_meV_per_magnetic_atom": 10.1}, {"order": "spins opposed in 1/4 of the Cr–Cr pairs at 4.82 Å and all at 7.16 Å", "energy_meV_per_magnetic_atom": 39}, {"order": "spins opposed in half of the Cr–Cr pairs at 4.82 Å and all at 7.16 Å", "energy_meV_per_magnetic_atom": 68}, {"order": "spins opposed in all of the Cr–Cr pairs at 4.82 Å and all at 7.16 Å", "energy_meV_per_magnetic_atom": 121}]}, "ground_state": {"method": "r²SCAN", "program": "dft", "energy_above_hull_meV_per_atom": 65}, "notes_on_the_results": {"notes": ["By their coarse meshes of k-points, the list's energies can be several meV off.", "The polarisation is averaged over about 0.1 eV, and is negative since it favours the minority spin.", "This is the lowest state found from seven collinear starts. The list's distances and energies, per Cr, are from rougher runs with fewer k-points, on the structure relaxed from parallel spins. With the two compared states relaxed and with the full k-points, the best other state lies 10.1 meV per Cr higher. The list leaves out further states, from +85 up."]}}